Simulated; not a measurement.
{"film": "amorphous Ga–Zn oxide (Ga:Zn = 1:1)", "defect": "one added H", "method": "Plane-wave PAW DFT in VASP 6.6.1, with the potentials In_d, Ga_d_GW, Zn, O and H, at 450 eV, in a periodic amorphous cell of about 72 metal atoms, made self-consistent at the one k-point (¼, ¼, ¼). Each run begins with a rough one in PBEsol, which in a charged cell gives a BRMIX warning, as it starts from neutral atoms. Every run is a single point at a structure that r²SCAN relaxed in our DFT code, in a cell that a learned potential had quenched. A defect's structure is a minimum from a search about one site. It needn't be the lowest there, nor its charge the stable one. The cell has one defect for about 100 O, and a uniform background cancels any charge. Its O are matched to the perfect film's by the least movement, which also names any vacant site, and a distance from the defect is from the nearest of that site and its H. r²SCAN and LAK are meta-GGAs, and HSE06 is a screened hybrid. A shift is a core electron's binding energy, as XPS sees it, less its element's mean in the perfect cell. An initial-state shift has no hole, and is that of the depth of r²SCAN's 1s level, for the metals too. A shift with the hole comes from the cost in total energy of taking an electron from one atom's O 1s, In 3d, Ga 2p or Zn 2p shell and out of the cell, while the valence electrons relax, without spin, and the atoms and the other core electrons are held. That cost less the 1s level's depth is set against its mean over eight O, or two atoms of that metal, drawn at random from the perfect cell, and the difference is added to the initial-state shift. A defect's cell is aligned with the perfect one on the levels of the half of the atoms that lie furthest from the defect. The atoms described are any hydroxyl's O, the nearest metal to any H on metal and, where electrons are trapped, the nearby metal or pair of metals whose spheres gain most s electrons in r²SCAN. Beside an H, those must also match the metals that hold the electrons in our DFT code. If that leaves no O or no metal, the most changed one is added, which is that within 4 Å whose 1s level the defect moves most, up or down. In, Ga and Zn count as bonded to O within 2.65, 2.35 and 2.5 Å, and to H within 2.45, 2.2 and 2.25, and H to O within 1.3.", "film's_making": "The film is modelled by 8 cubic, periodic and stoichiometric cells of 162 atoms, with no surface and no hydrogen of their own. A learned potential cooled each from a melt, at 10 K/ps from 1,900 to 700 K, at no pressure. r²SCAN relaxed the cells to zero pressure, though a cube keeps a shear stress of about 1 GPa, and aged them: it put a vacancy (neutral, and +2) or a proton at each O, or a hydride beside each metal atom, relaxed, undid that and relaxed again, and kept any form that was over 0.04 eV lower with no O–O or metal–metal bond. A wider search can still find lower ones. A sputtered or ALD film isn't made so, and its structure may differ.", "known_errors": "An initial-state shift can have the wrong sign beside a defect: in our first 450 or so defects, r²SCAN's hole added 0.4 to 1.0 eV at a hydroxyl, and took 0.3 to 1.0 eV from a metal with trapped electrons, 0.2 ± 0.1 from a hydride's metal and 0.1 ± 0.2 from an O beside a vacancy. Beside a charged defect that was alone, with no free carriers, the shifts would be roughly 0.2 eV higher for each positive charge and lower for each negative one, which can be 100% of them, and that isn't added. The few drawn atoms leave the zero of the shifts with a hole unsure by about 0.04 eV, or 8% of a shift of 0.5 eV. In five defects' cells, a cutoff of 600 eV or four k-points moved r²SCAN's shifts by at most 0.01 eV, or 2% of their mean size. Between gases, such shifts were within about 5% of those of PySCF with all electrons, though each metal had only two or three gases. No larger cell was tried, and no second code has repeated a film.", "lab_check": "Against hydroxyls' measured O 1s shifts in eight crystalline hydroxides and oxyhydroxides, r²SCAN's were 14% (0.16 eV) off on average, mostly too small, which passes our bar of 25%. LAK's and HSE06's were 12% off. In amorphous InGaZnO₄, ZnGa₂O₄ and ZnAl₂O₄, seven separations of O 1s from a metal's line, less the same in that metal's own oxide, were 92% (0.23 eV) off in r²SCAN, which misses that bar, though the sources themselves scatter by 0.1 to 0.3 eV. The shifts of metal–metal bonds in GaSe and InSe had the right sign and were 33% too small, but are too few for a test. No shift at a vacancy or a hydride was checked.", "series": "XPS shifts: added H atoms in amorphous Ga–Zn oxide (Ga:Zn = 1:1)", "cell": {"name": "cell 6, site 135", "atoms_with_no_defect": "Ga36 Zn36 O90", "side_Å": 12.66, "film's_density_g/cm³": 5.17}, "charge": "−1", "hydrogen_is": "a hydroxyl", "atoms_within_4_Å_of_the_defect_or_described_below,_by_their_numbers_in_this_cell,_xyz_in_Å": "H 162: 0.00 0.00 0.00; O 116: 0.95 -0.16 -0.13; Ga 28: 1.55 -0.92 1.67; Ga 24: 1.71 1.60 -1.10; Zn 38: 1.30 -1.23 -1.88; O 113: 0.32 2.57 -0.37; Zn 36: -0.57 -1.86 2.13; O 88: -1.76 -0.22 2.29; O 135: 1.23 0.58 -2.60; O 125: -1.28 -2.77 0.46; O 83: -2.25 -0.83 -2.05; Zn 43: -1.56 2.83 -0.92; Ga 22: -2.64 -2.09 -0.72; O 92: -2.64 2.20 0.51; O 149: 3.22 1.32 -0.03; O 110: 2.20 0.69 2.64; O 97: 0.35 -2.84 -2.13; Zn 46: -0.33 1.55 -3.29; Ga 3: 0.12 -3.63 -0.52; O 94: 3.26 -1.41 1.16; Ga 18: 0.72 3.63 1.07; O 72: 3.22 -1.74 -1.56", "about_this_form": ["A wider search in r²SCAN has since found a lower form at this site and charge.", "Its H is bonded as at charge +1, and metals nearby trap the two further electrons. Except in Ga-rich films with no In, such forms nearly always lie over their site's form at +1 in HSE06, even with the Fermi level at the conduction edge.", "The film doesn't go back once this defect is undone, so its changes include a lasting rearrangement."], "atoms": [{"line": "O 1s of atom 116", "is": "a hydroxyl's O", "neighbours_(and_how_many_O_each_metal_has)": "Ga at 2.05 Å (3 O), Zn at 2.08 Å (4 O), Ga at 2.15 Å (5 O); H at 0.967 Å", "from_the_defect_Å": 0.97, "in_the_perfect_film": "Ga at 1.80 Å (4 O), Zn at 1.98 Å (4 O), Ga at 2.02 Å (5 O)", "moved_from_there_Å": 0.22, "initial-state_shift_in_r²SCAN_eV": 0.77, "of_which_the_change_from_the_perfect_film_eV": 1.28, "shift_with_the_hole_eV": {"r²SCAN": 1.25, "LAK": 1.35, "HSE06": 1.23}}, {"line": "Ga 2p of atom 28", "is": "a metal with a share of the trapped electrons", "neighbours": "O at 1.85, 1.99 and 2.05 Å; nearest metal Zn at 2.36 Å", "from_the_defect_Å": 2.46, "in_the_perfect_film": "O at 1.78, 1.80, 1.90 and 1.92 Å; nearest metal Ga at 2.73 Å", "moved_from_there_Å": 0.55, "s_electrons_gained_in_r²SCAN": 0.13, "initial-state_shift_in_r²SCAN_eV": -0.26, "of_which_the_change_from_the_perfect_film_eV": -0.08, "shift_with_the_hole_eV": {"r²SCAN": -0.72, "LAK": -0.7, "HSE06": -0.8}}, {"line": "Zn 2p of atom 36", "is": "a metal with a share of the trapped electrons", "neighbours": "O at 2.00, 2.03 and 2.03 Å; nearest metal Ga at 2.36 Å", "from_the_defect_Å": 2.88, "in_the_perfect_film": "O at 1.92, 1.97, 1.99 and 2.01 Å; nearest metal Ga at 3.02 Å", "moved_from_there_Å": 0.16, "s_electrons_gained_in_r²SCAN": 0.1, "initial-state_shift_in_r²SCAN_eV": 0.35, "of_which_the_change_from_the_perfect_film_eV": 0.24, "shift_with_the_hole_eV": {"r²SCAN": -0.29, "LAK": -0.34, "HSE06": -0.38}}], "other_atoms_within_4_Å": {"columns": "the atom (and its neighbours), its distance from the defect in Å, its initial-state shift in r²SCAN, and the change in that from the perfect film, in eV", "rows": ["Ga 24 (5 O) 2.59 -0.03 0.25", "Zn 38 (4 O) 2.59 0.27 0.28", "O 113 (Ga2Zn) 2.62 0.20 0.22", "O 88 (Ga2Zn) 2.90 -0.13 -0.24", "O 135 (GaZn3) 2.94 0.36 0.16", "O 125 (Ga2Zn2, was Ga2Zn) 3.09 0.26 0.05", "O 83 (Ga2Zn) 3.16 0.15 -0.02", "Zn 43 (4 O) 3.35 -0.20 0.02", "Ga 22 (4 O) 3.44 -0.15 -0.38", "O 92 (GaZn2) 3.47 -0.47 0.06", "O 149 (Ga3Zn) 3.48 -0.07 0.08", "O 110 (Ga3) 3.50 -0.10 -0.24", "O 97 (GaZn2) 3.56 -0.08 -0.01", "Zn 46 (4 O) 3.65 0.34 0.04", "Ga 3 (4 O) 3.67 -0.31 -0.03", "O 94 (GaZn3) 3.73 -0.57 0.01", "Ga 18 (4 O) 3.85 0.31 0.18", "O 72 (GaZn3) 3.98 0.19 0.12"]}, "initial-state_shifts_in_r²SCAN_of_the_cell's_89_O_other_than_a_hydroxyl's": {"mean_change_from_the_perfect_film_of_the_11_within_4_Å_eV": 0.02, "greatest_eV": {"here": 0.93, "at_the_same_sites_in_the_perfect_film": 1.06}, "number_over_+0.8_eV": {"here": 1, "at_the_same_sites_in_the_perfect_film": 1}}, "rough_addition_to_the_shifts_beside_the_defect_if_it_were_alone,_with_no_background_or_free_carriers,_as_a_point_charge_in_the_film's_calculated_static_permittivity_eV": -0.25, "mean_seconds_for_one_hole_on_16_vCPUs,_with_the_last_two_starting_from_r²SCAN's_orbitals": {"the start in PBEsol": 227, "r²SCAN": 276, "LAK": 258, "HSE06": 2336}, "run_times": ["r²SCAN ground state, with core levels and field gradients, in VASP, 2 runs (162 to 163 atoms): 417 to 529 s each on 16 vCPUs (AMD EPYC, Intel Xeon).", "single points with a core hole in r²SCAN, then LAK, then HSE06, in VASP, 3 runs (163 atoms): 2,807 to 3,486 s each on 16 vCPUs (Intel Xeon).", "LAK ground state, with core levels and field gradients, in VASP (163 atoms): 826 s on 16 vCPUs (AMD EPYC).", "HSE06 ground state, with core levels and field gradients, in VASP (163 atoms): 2,567 s on 16 vCPUs (AMD EPYC)."]}